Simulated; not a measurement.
{"formula": "Ti6AlSb", "space_group": "Amm2", "property": "Bader charges", "method": {"name": "r²SCAN, with Bader's analysis of the density", "program": "our DFT code", "known_error": "In our tests on over 100 crystals, our DFT code's and VASP's mean charges of an element differed by 0.01 e in the median, and by about 0.3 e at most, in perchlorates, where our DFT code's match a calculation with all the electrons."}, "notes": ["Sites are numbered by element in the order of the structure's list, and are given only where an element's atoms differ by 0.05 e or more.", "A Bader charge is not an oxidation state: in a salt it's usually smaller, and in an alloy it also counts how the atoms share the space.", "Our own script averages the atoms' charges, and gives any maximum of the density on a bond between two like atoms of a non-metal or metalloid to those atoms.", "Electrons between the atoms, as in an electride, count as an atom's unless the density has a maximum there.", "The values leave out spin–orbit coupling.", "The remaining notes are on the crystal's structure and ground state.", "r²SCAN can give a metal moments that are too large, or that the real one lacks, and can choose the wrong order."], "values": {"mean_charges_e": {"Ti": 0.52, "Al": -1.25, "Sb": -1.87}, "charges_of_unlike_sites_e": {"Ti1": 0.57, "Ti2": 0.63, "Ti3": 0.46, "Ti4": 0.5}, "mean_basin_volumes_Å3": {"Ti": 14.5, "Al": 22.4, "Sb": 28.6}}, "structure": {"cell": {"a": 4.663, "b": 6.086, "c": 9.743}, "sites": [["Ti", "2a", 0, 0, 0], ["Ti", "2b", 0.5, 0, 0.2835], ["Ti", "4d", 0, 0.2586, 0.2339], ["Ti", "4e", 0.5, 0.2334, 0.5468], ["Al", "2a", 0, 0, 0.4729], ["Sb", "2b", 0.5, 0, 0.808]], "relaxed_in": "r²SCAN", "starting_structure": "a calculated one from the Alexandria database"}, "ground_state": {"method": "r²SCAN", "program": "our DFT code", "energy_above_hull_meV_per_atom": 15, "magnetic_order": "antiferromagnetic"}, "run_times": {"this_property": ["Our DFT code, r²SCAN single point with Bader charges (16 atoms, 336 k-points, spin-polarised): 2.7 min on 16 vCPUs (AMD EPYC)."]}}